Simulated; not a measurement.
{"formula": "Co5Ni6Pt", "space_group": "Cmmm", "property": "electric field gradients and quadrupole couplings", "method": {"name": "r²SCAN", "program": "our DFT code", "known_error": "These runs use our DFT code's usual PAW data, as the ground state did."}, "notes": ["The gradients are for atoms at rest. Vzz is the tensor's principal value of largest size. A coupling is the size of eQVzz/h, for the isotope's tabulated quadrupole moment Q (Stone, IAEA, INDC(NDS)-0833, 2021). A site's number counts its element's sites in the structure's order.", "Spin–orbit coupling is left out, which can move the gradients at and beside Pt. In our tests it moved some heavy elements' by next to nothing, and Bi's in Bi₂Se₃ by over half.", "We haven't compared a gradient at Pt with measurement, so the known error doesn't cover it.", "The gradients are those of the magnetic state, whose order, uneven filling of the orbitals or slight distortion can give a site a gradient or an asymmetry that the structure's symmetry forbids. Where it makes a site's atoms differ, the largest is given. An NQR line leaves out the hyperfine field of that order, which would split it.", "The remaining notes are on the crystal's structure and ground state.", "r²SCAN puts the magnetic metals Cr, Fe and Co too low in energy beside many of their compounds, so one that has been made can seem unstable, most of all where that element is among its competing phases.", "r²SCAN can give a metal moments that are too large, or that the real one lacks, and can choose the wrong order."], "structure": {"cell": {"a": 3.5, "b": 10.478, "c": 7.254}, "sites": [["Co", "2a", 0, 0, 0], ["Co", "4i", 0, 0.334, 0], ["Co", "4j", 0, 0.3243, 0.5], ["Ni", "4l", 0, 0.5, 0.2418], ["Ni", "8n", 0, 0.1686, 0.2442], ["Pt", "2d", 0, 0, 0.5]], "relaxed_in": "r²SCAN", "starting_structure": "a calculated one from the Alexandria database"}, "values": {"sites": {"Co1": {"Vzz_1e21_V_per_m2": 1.2, "asymmetry": 0.0, "isotope": "59Co", "quadrupole_coupling_size_MHz": 12.2, "highest_NQR_line_MHz": 2.6}, "Co2": {"Vzz_1e21_V_per_m2": -3.94, "asymmetry": 0.05, "isotope": "59Co", "quadrupole_coupling_size_MHz": 40.1, "highest_NQR_line_MHz": 8.58}, "Co3": {"Vzz_1e21_V_per_m2": -1.8, "asymmetry": 0.42, "isotope": "59Co", "quadrupole_coupling_size_MHz": 18.3, "highest_NQR_line_MHz": 3.85}, "Ni1": {"Vzz_1e21_V_per_m2": -1.93, "asymmetry": 0.36, "isotope": "61Ni", "quadrupole_coupling_size_MHz": 7.55, "highest_NQR_line_MHz": 3.86}, "Ni2": {"Vzz_1e21_V_per_m2": -1.22, "asymmetry": 0.03, "isotope": "61Ni", "quadrupole_coupling_size_MHz": 4.78, "highest_NQR_line_MHz": 2.39}, "Pt": {"Vzz_1e21_V_per_m2": 2.95, "asymmetry": 0.42, "Vzz_axis": "along a"}}}, "ground_state": {"method": "r²SCAN", "program": "our DFT code", "energy_above_hull_meV_per_atom": 22, "magnetic_order": "ferromagnetic"}, "notes_on_the_results": {"notes": ["By Löwdin's projections in our DFT code, Pt's d orbitals hold 9.07 electrons, and dxy + dx²−y² − (dxz + dyz)/2 − dz² is −0.02, with z along the axis of Vzz. These counts move charge from anions to cations, so they compare only between sites with like neighbours, and to about 0.03 electron. A positive imbalance makes Vzz more positive, but uneven p orbitals, which aren't counted, often outweigh it.", "The gradient at Pt is what is left of large parts that cancel.", "The gradient at Ni1 and Ni2 is less sure than the known error says. In our repeats of gradients over 0.3 × 10²¹ V/m² that passed our other checks, our DFT code's and VASP's sizes differed by over a quarter at 17 of 48 sites of Ni, against 4% of the sites of most other elements.", "At Co1, Co2, Co3, Ni1 and Ni2, a coarser mesh of k-points may change the gradient by up to a quarter, or by 0.04 × 10²¹ V/m² where it is small."]}, "run_times": {"this_property": ["Our DFT code, r²SCAN single point with electric field gradients (12 atoms, 1,296 k-points, spin-polarised): 2.8 min on 16 vCPUs (Intel Xeon).", "Our DFT code, r²SCAN single point with electric field gradients on a coarser k-mesh as a check (12 atoms, 750 k-points, spin-polarised): 74 s on 16 vCPUs (Intel Xeon).", "Our DFT code, r²SCAN single point (12 atoms, 750 k-points, spin-polarised): 1.7 min on 16 vCPUs (AMD EPYC).", "Together these used 91 vCPU-minutes."]}}